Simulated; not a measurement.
{"material": "amorphous B₀.₈Si₀.₂O₁.₆ on 4H-SiC", "family": "amorphous insulators on GaN and silicon carbide", "design": {"channel": "4H-SiC", "host": "B", "guest": "Si", "share": 0.2, "nitrogen": 0}, "what": "one periodic stack of amorphous B₀.₈Si₀.₂O₁.₆ and 4H-SiC(0001), with two interfaces", "formula": "B36C120H24O84Si129", "method": "Quenched from the melt with the learned potential PET-MAD, and partly relaxed in r²SCAN with the channel's inner planes held. The barriers use this stack's line-up, HSE06 edges for the channel, and dielectric-dependent PBE0 edges for the vibrating glass. The channel is two mirrored halves, whose backs are capped with hydrogen and face each other across a gap.", "check_against_measurements": {"summary": "Barriers for holes were compared with 18 photoemission values from three groups, mostly of simple oxides on GaN. A change of insulator within one group's values was 0.63 eV off, against 1.03 eV for predicting no change, but among the metal oxides alone it was hardly better than predicting no change. Barriers for electrons failed the same check (1.6 eV off, no better than no change), and oxynitrides, the interface's own dipole and the other properties are unchecked.", "properties": {"barrier for holes": {"bar": "missed, with an error in a change of 0.63 eV, where 0.5 was allowed and predicting no change gives 1.03", "least_change_taken_as_resolved": "0.65 eV"}}, "failed": {"barrier for electrons": "an error in a change of 1.63 eV, against a bar of 0.50 and 1.60 for predicting no change"}}, "known_limit": "Against 12 measured cases on GaN and SiC, ten of this method's conduction edges were within about 0.8 eV, as often high as low. MgO's was about 3 eV too low, and that of an oxide of Al and Ti 1.5 eV too high. So a change in the barrier for electrons between insulators was no better than predicting none.", "caveats": ["By our own rule, a cell is partly crystallised if its cations' strongest Bragg peak is over half a perfect crystal's. Glassy ones have 0.15 to 0.4 of it, and some lie between.", "The hybrid's gaps of these glasses can miss those of real films by about 2 eV either way. Silica's is 9.9 eV against a measured 8.9 (Afanas'ev and Stesmans, 2000), and MgO's barriers on GaN are 2.3 eV for holes and 0.1 for electrons, against a measured 1.2 and 2.8 (Supardan and colleagues, 2019)."], "quench_ps": 13.8, "partly_crystallised": false, "strongest_bragg_peak_of_the_cations": 0.145, "barriers_ev": {"electrons": 3.509, "holes": 3.738}, "r2scan_gap_at_one_k_point_ev": 3.044, "largest_force_left_ev_angstrom": 0.112, "structure_from_learned_potential": {"lattice_angstrom": [[9.228, 5.328, 0.0], [-9.228, 5.328, 0.0], [0.0, 0.0, 46.32]], "sites_fractional": [["Si", 0.997, 0.4948, 0.5907], ["Si", 0.1667, 0.8297, 0.5905], ["Si", 0.0094, 0.0043, 0.5928], ["Si", 0.1662, 0.3341, 0.5892], ["Si", 0.3303, 0.6614, 0.5919], ["Si", 0.3307, 0.1709, 0.5888], ["Si", 0.4969, 0.5003, 0.5902], ["Si", 0.6637, 0.8344, 0.5947], ["Si", 0.4916, 0.0011, 0.5933], ["Si", 0.6647, 0.3329, 0.5919], ["Si", 0.833, 0.6675, 0.5915], ["Si", 0.8362, 0.1719, 0.5924], ["C", 0.1647, 0.6622, 0.578], ["C", 0.33, 0.001, 0.5772], ["C", 0.1644, 0.1681, 0.5761], ["C", 0.3327, 0.5003, 0.5761], ["C", 0.4971, 0.8343, 0.5801], ["C", 0.501, 0.3353, 0.5776], ["C", 0.6657, 0.6692, 0.579], ["C", 0.8352, 0.0006, 0.5814], ["C", 0.6641, 0.1647, 0.5794], ["C", 0.8315, 0.4995, 0.5782], ["C", 0.0004, 0.8336, 0.5785], ["C", 0.9991, 0.3321, 0.5766], ["Si", 0.1664, 0.6655, 0.5372], ["Si", 0.333, 1.0, 0.5369], ["Si", 0.1657, 0.1665, 0.5363], ["Si", 0.3332, 0.5003, 0.5364], ["Si", 0.4996, 0.8336, 0.5382], ["Si", 0.5005, 0.3338, 0.5369], ["Si", 0.6664, 0.6677, 0.5377], ["Si", 0.8337, 0.9999, 0.5385], ["Si", 0.6659, 0.1659, 0.5379], ["Si", 0.8328, 0.4998, 0.5373], ["Si", 0.0001, 0.8337, 0.5375], ["Si", 0.9997, 0.333, 0.5366], ["C", 0.1667, 0.5, 0.5238], ["C", 0.3333, 0.8333, 0.5238], ["C", 0.1667, 1.0, 0.5238], ["C", 0.3333, 0.3333, 0.5238], ["C", 0.5, 0.6667, 0.5238], ["C", 0.5, 0.1667, 0.5238], ["C", 0.6667, 0.5, 0.5238], ["C", 0.8333, 0.8333, 0.5238], ["C", 0.6667, 1.0, 0.5238], ["C", 0.8333, 0.3333, 0.5238], ["C", 0.0, 0.6667, 0.5238], ["C", 0.0, 0.1667, 0.5238], ["Si", 0.1667, 0.5, 0.4829], ["Si", 0.3333, 0.8333, 0.4829], ["Si", 0.1667, 1.0, 0.4829], ["Si", 0.3333, 0.3333, 0.4829], ["Si", 0.5, 0.6667, 0.4829], ["Si", 0.5, 0.1667, 0.4829], ["Si", 0.6667, 0.5, 0.4829], ["Si", 0.8333, 0.8333, 0.4829], ["Si", 0.6667, 1.0, 0.4829], ["Si", 0.8333, 0.3333, 0.4829], ["Si", 0.0, 0.6667, 0.4829], ["Si", 0.0, 0.1667, 0.4829], ["C", 0.1667, 0.6667, 0.4693], ["C", 0.3333, 0.0, 0.4693], ["C", 0.1667, 0.1667, 0.4693], ["C", 0.3333, 0.5, 0.4693], ["C", 0.5, 0.8333, 0.4693], ["C", 0.5, 0.3333, 0.4693], ["C", 0.6667, 0.6667, 0.4693], ["C", 0.8333, 0.0, 0.4693], ["C", 0.6667, 0.1667, 0.4693], ["C", 0.8333, 0.5, 0.4693], ["C", 0.0, 0.8333, 0.4693], ["C", 0.0, 0.3333, 0.4693], ["Si", 0.1667, 0.6667, 0.4285], ["Si", 0.3333, 0.0, 0.4285], ["Si", 0.1667, 0.1667, 0.4285], ["Si", 0.3333, 0.5, 0.4285], ["Si", 0.5, 0.8333, 0.4285], ["Si", 0.5, 0.3333, 0.4285], ["Si", 0.6667, 0.6667, 0.4285], ["Si", 0.8333, 0.0, 0.4285], ["Si", 0.6667, 0.1667, 0.4285], ["Si", 0.8333, 0.5, 0.4285], ["Si", 0.0, 0.8333, 0.4285], ["Si", 0.0, 0.3333, 0.4285], ["C", 1.0, 0.5, 0.4151], ["C", 0.1667, 0.8333, 0.4151], ["C", 0.0, 0.0, 0.4151], ["C", 0.1667, 0.3333, 0.4151], ["C", 0.3333, 0.6667, 0.4151], ["C", 0.3333, 0.1667, 0.4151], ["C", 0.5, 0.5, 0.4151], ["C", 0.6667, 0.8333, 0.4151], ["C", 0.5, 1.0, 0.4151], ["C", 0.6667, 0.3333, 0.4151], ["C", 0.8333, 0.6667, 0.4151], ["C", 0.8333, 0.1667, 0.4151], ["Si", 1.0, 0.5, 0.3742], ["Si", 0.1667, 0.8333, 0.3742], ["Si", 0.0, 0.0, 0.3742], ["Si", 0.1667, 0.3333, 0.3742], ["Si", 0.3333, 0.6667, 0.3742], ["Si", 0.3333, 0.1667, 0.3742], ["Si", 0.5, 0.5, 0.3742], ["Si", 0.6667, 0.8333, 0.3742], ["Si", 0.5, 1.0, 0.3742], ["Si", 0.6667, 0.3333, 0.3742], ["Si", 0.8333, 0.6667, 0.3742], ["Si", 0.8333, 0.1667, 0.3742], ["C", 0.1667, 0.6667, 0.3606], ["C", 0.3333, 0.0, 0.3606], ["C", 0.1667, 0.1667, 0.3606], ["C", 0.3333, 0.5, 0.3606], ["C", 0.5, 0.8333, 0.3606], ["C", 0.5, 0.3333, 0.3606], ["C", 0.6667, 0.6667, 0.3606], ["C", 0.8333, 0.0, 0.3606], ["C", 0.6667, 0.1667, 0.3606], ["C", 0.8333, 0.5, 0.3606], ["C", 0.0, 0.8333, 0.3606], ["C", 0.0, 0.3333, 0.3606], ["H", 0.1667, 0.6667, 0.3375], ["H", 0.3333, 0.0, 0.3375], ["H", 0.1667, 0.1667, 0.3375], ["H", 0.3333, 0.5, 0.3375], ["H", 0.5, 0.8333, 0.3375], ["H", 0.5, 0.3333, 0.3375], ["H", 0.6667, 0.6667, 0.3375], ["H", 0.8333, 0.0, 0.3375], ["H", 0.6667, 0.1667, 0.3375], ["H", 0.8333, 0.5, 0.3375], ["H", 0.0, 0.8333, 0.3375], ["H", 0.0, 0.3333, 0.3375], ["Si", 0.0006, 0.4967, 0.9984], ["Si", 0.1654, 0.8333, 0.0019], ["Si", 0.0028, 0.0038, 0.0012], ["Si", 0.1631, 0.3266, 0.0017], ["Si", 0.3332, 0.6679, 0.9994], ["Si", 0.3336, 0.1674, 0.0017], ["Si", 0.4989, 0.5012, 0.9975], ["Si", 0.6657, 0.8402, 0.9987], ["Si", 0.4957, 0.0052, 0.0004], ["Si", 0.6692, 0.3381, 0.0004], ["Si", 0.8357, 0.6727, 0.9979], ["Si", 0.8327, 0.1664, 0.0023], ["C", 0.1653, 0.6643, 0.0131], ["C", 0.3314, 0.0006, 0.0151], ["C", 0.1684, 0.166, 0.0155], ["C", 0.3321, 0.4993, 0.0122], ["C", 0.4985, 0.8371, 0.0128], ["C", 0.5015, 0.3373, 0.0132], ["C", 0.6657, 0.6698, 0.0112], ["C", 0.8334, 0.9996, 0.0142], ["C", 0.6655, 0.1689, 0.0138], ["C", 0.8371, 0.5051, 0.0123], ["C", 0.9987, 0.835, 0.0137], ["C", 0.9998, 0.3338, 0.0144], ["Si", 0.1662, 0.6656, 0.0541], ["Si", 0.3331, 0.0, 0.0551], ["Si", 0.167, 0.1663, 0.0553], ["Si", 0.3336, 0.5001, 0.0538], ["Si", 0.4998, 0.8341, 0.054], ["Si", 0.5005, 0.3347, 0.0542], ["Si", 0.6665, 0.6672, 0.0533], ["Si", 0.8331, 0.9993, 0.0547], ["Si", 0.6661, 0.167, 0.0546], ["Si", 0.8345, 0.5015, 0.0537], ["Si", 0.9992, 0.8333, 0.0544], ["Si", 0.0001, 0.334, 0.0547], ["C", 0.1667, 0.5, 0.0678], ["C", 0.3333, 0.8333, 0.0678], ["C", 0.1667, 1.0, 0.0678], ["C", 0.3333, 0.3333, 0.0678], ["C", 0.5, 0.6667, 0.0678], ["C", 0.5, 0.1667, 0.0678], ["C", 0.6667, 0.5, 0.0678], ["C", 0.8333, 0.8333, 0.0678], ["C", 0.6667, 1.0, 0.0678], ["C", 0.8333, 0.3333, 0.0678], ["C", 0.0, 0.6667, 0.0678], ["C", 0.0, 0.1667, 0.0678], ["Si", 0.1667, 0.5, 0.1087], ["Si", 0.3333, 0.8333, 0.1087], ["Si", 0.1667, 1.0, 0.1087], ["Si", 0.3333, 0.3333, 0.1087], ["Si", 0.5, 0.6667, 0.1087], ["Si", 0.5, 0.1667, 0.1087], ["Si", 0.6667, 0.5, 0.1087], ["Si", 0.8333, 0.8333, 0.1087], ["Si", 0.6667, 1.0, 0.1087], ["Si", 0.8333, 0.3333, 0.1087], ["Si", 0.0, 0.6667, 0.1087], ["Si", 0.0, 0.1667, 0.1087], ["C", 0.1667, 0.6667, 0.1223], ["C", 0.3333, 0.0, 0.1223], ["C", 0.1667, 0.1667, 0.1223], ["C", 0.3333, 0.5, 0.1223], ["C", 0.5, 0.8333, 0.1223], ["C", 0.5, 0.3333, 0.1223], ["C", 0.6667, 0.6667, 0.1223], ["C", 0.8333, 0.0, 0.1223], ["C", 0.6667, 0.1667, 0.1223], ["C", 0.8333, 0.5, 0.1223], ["C", 0.0, 0.8333, 0.1223], ["C", 0.0, 0.3333, 0.1223], ["Si", 0.1667, 0.6667, 0.1631], ["Si", 0.3333, 0.0, 0.1631], ["Si", 0.1667, 0.1667, 0.1631], ["Si", 0.3333, 0.5, 0.1631], ["Si", 0.5, 0.8333, 0.1631], ["Si", 0.5, 0.3333, 0.1631], ["Si", 0.6667, 0.6667, 0.1631], ["Si", 0.8333, 0.0, 0.1631], ["Si", 0.6667, 0.1667, 0.1631], ["Si", 0.8333, 0.5, 0.1631], ["Si", 0.0, 0.8333, 0.1631], ["Si", 0.0, 0.3333, 0.1631], ["C", 1.0, 0.5, 0.1765], ["C", 0.1667, 0.8333, 0.1765], ["C", 0.0, 0.0, 0.1765], ["C", 0.1667, 0.3333, 0.1765], ["C", 0.3333, 0.6667, 0.1765], ["C", 0.3333, 0.1667, 0.1765], ["C", 0.5, 0.5, 0.1765], ["C", 0.6667, 0.8333, 0.1765], ["C", 0.5, 1.0, 0.1765], ["C", 0.6667, 0.3333, 0.1765], ["C", 0.8333, 0.6667, 0.1765], ["C", 0.8333, 0.1667, 0.1765], ["Si", 1.0, 0.5, 0.2174], ["Si", 0.1667, 0.8333, 0.2174], ["Si", 0.0, 0.0, 0.2174], ["Si", 0.1667, 0.3333, 0.2174], ["Si", 0.3333, 0.6667, 0.2174], ["Si", 0.3333, 0.1667, 0.2174], ["Si", 0.5, 0.5, 0.2174], ["Si", 0.6667, 0.8333, 0.2174], ["Si", 0.5, 1.0, 0.2174], ["Si", 0.6667, 0.3333, 0.2174], ["Si", 0.8333, 0.6667, 0.2174], ["Si", 0.8333, 0.1667, 0.2174], ["C", 0.1667, 0.6667, 0.231], ["C", 0.3333, 0.0, 0.231], ["C", 0.1667, 0.1667, 0.231], ["C", 0.3333, 0.5, 0.231], ["C", 0.5, 0.8333, 0.231], ["C", 0.5, 0.3333, 0.231], ["C", 0.6667, 0.6667, 0.231], ["C", 0.8333, 0.0, 0.231], ["C", 0.6667, 0.1667, 0.231], ["C", 0.8333, 0.5, 0.231], ["C", 0.0, 0.8333, 0.231], ["C", 0.0, 0.3333, 0.231], ["H", 0.1667, 0.6667, 0.2541], ["H", 0.3333, 0.0, 0.2541], ["H", 0.1667, 0.1667, 0.2541], ["H", 0.3333, 0.5, 0.2541], ["H", 0.5, 0.8333, 0.2541], ["H", 0.5, 0.3333, 0.2541], ["H", 0.6667, 0.6667, 0.2541], ["H", 0.8333, 0.0, 0.2541], ["H", 0.6667, 0.1667, 0.2541], ["H", 0.8333, 0.5, 0.2541], ["H", 0.0, 0.8333, 0.2541], ["H", 0.0, 0.3333, 0.2541], ["B", 0.8681, 0.2702, 0.6933], ["O", 0.8493, 0.1338, 0.6928], ["Si", 0.1677, 0.8219, 0.9327], ["O", 0.6862, 0.5019, 0.6621], ["Si", 0.4723, 0.7139, 0.708], ["O", 0.7703, 0.7199, 0.743], ["O", 0.1949, 0.1086, 0.8581], ["O", 0.6814, 0.974, 0.8481], ["O", 0.1178, 0.1508, 0.772], ["O", 0.2838, 0.9864, 0.9227], ["O", 0.8757, 0.2959, 0.9264], ["O", 0.0564, 0.0207, 0.6276], ["B", 0.8743, 0.2895, 0.8091], ["O", 0.3371, 0.3844, 0.923], ["O", 0.0918, 0.357, 0.764], ["B", 0.0788, 0.1569, 0.9524], ["B", 0.2563, 0.7581, 0.6955], ["B", 0.7417, 0.6909, 0.7719], ["O", 0.201, 0.5948, 0.7785], ["B", 0.8783, 0.7326, 0.9345], ["O", 0.3253, 0.6307, 0.6272], ["O", 0.5956, 0.0488, 0.76], ["O", 0.0051, 0.7554, 0.9217], ["O", 0.6502, 0.355, 0.827], ["O", 0.8979, 0.5937, 0.7039], ["B", 0.6654, 0.7161, 0.9039], ["O", 0.9836, 0.4691, 0.6256], ["B", 0.3565, 0.7385, 0.9385], ["O", 0.6214, 0.6812, 0.7838], ["O", 0.7945, 0.7625, 0.9173], ["O", 0.0228, 0.1809, 0.7285], ["O", 0.5886, 0.267, 0.6766], ["B", 0.7265, 0.4497, 0.8912], ["B", 0.6494, 0.7931, 0.6583], ["O", 0.5336, 0.2241, 0.9251], ["O", 0.0003, 0.4192, 0.8056], ["B", 0.0059, 0.7339, 0.7078], ["O", 0.7351, 0.7368, 0.666], ["O", 0.6774, 0.3463, 0.9656], ["O", 0.5311, 0.8092, 0.7368], ["B", 0.4105, 0.4514, 0.6943], ["O", 0.4774, 0.565, 0.7126], ["O", 0.2379, 0.7241, 0.9243], ["O", 0.316, 0.1782, 0.6236], ["B", 0.5386, 0.2146, 0.8234], ["O", 0.6043, 0.7346, 0.8327], ["O", 0.2325, 0.0166, 0.6607], ["B", 0.9002, 0.0837, 0.7144], ["O", 0.2548, 0.123, 0.8082], ["O", 0.7084, 0.0402, 0.9262], ["O", 0.5587, 0.7965, 0.6785], ["B", 0.0025, 0.409, 0.9381], ["O", 0.142, 0.2872, 0.9674], ["B", 0.8161, 0.0919, 0.8476], ["O", 0.4815, 0.0223, 0.9651], ["O", 0.6622, 0.8627, 0.9638], ["B", 0.9159, 0.3395, 0.6405], ["O", 0.1808, 0.3477, 0.6246], ["B", 0.1953, 0.0746, 0.6383], ["Si", 0.1776, 0.3343, 0.9107], ["B", 0.8579, 0.8343, 0.7257], ["O", 0.0031, 0.481, 0.9631], ["O", 0.7839, 0.2349, 0.7859], ["O", 0.1814, 0.8205, 0.6252], ["O", 0.4286, 0.1585, 0.8435], ["B", 0.9321, 0.6371, 0.7746], ["O", 0.5401, 0.6038, 0.9143], ["O", 0.7513, 0.3562, 0.8746], ["B", 0.8047, 0.1644, 0.9395], ["O", 0.6578, 0.3243, 0.627], ["O", 0.6422, 0.3879, 0.723], ["O", 0.4597, 0.002, 0.6282], ["O", 0.8517, 0.3281, 0.7182], ["B", 0.5835, 0.7491, 0.804], ["O", 0.6523, 0.8371, 0.6299], ["B", 0.074, 0.2282, 0.7555], ["O", 0.1259, 0.4435, 0.9234], ["Si", 0.3095, 0.9279, 0.6476], ["O", 0.8465, 0.6892, 0.963], ["O", 0.5226, 0.8282, 0.795], ["O", 0.1646, 0.3254, 0.876], ["Si", 0.325, 0.4842, 0.6388], ["O", 0.8552, 0.2055, 0.6272], ["O", 0.3374, 0.1632, 0.9665], ["B", 0.6447, 0.3631, 0.6543], ["O", 0.6853, 0.5155, 0.8699], ["B", 0.6397, 0.1424, 0.7825], ["O", 0.3236, 0.4585, 0.6727], ["O", 0.929, 0.0813, 0.8596], ["B", 0.6207, 0.9105, 0.9399], ["O", 0.8433, 0.2185, 0.8348], ["O", 0.1458, 0.7686, 0.707], ["O", 0.076, 0.7292, 0.7782], ["B", 0.094, 0.4547, 0.783], ["O", 0.1668, 0.8346, 0.9674], ["O", 0.4889, 0.8284, 0.927], ["B", 0.6949, 0.4091, 0.8536], ["O", 0.3354, 0.846, 0.6733], ["O", 0.7287, 0.4628, 0.9202], ["B", 0.6482, 0.3434, 0.9371], ["B", 0.6479, 0.8335, 0.8546], ["O", 0.8343, 0.6724, 0.6264], ["O", 0.8369, 0.6696, 0.788], ["B", 0.1635, 0.1714, 0.7999], ["B", 0.753, 0.6371, 0.6509], ["O", 0.9769, 0.8429, 0.7127], ["Si", 0.818, 0.4568, 0.7256], ["O", 0.0163, 0.0244, 0.9658], ["O", 0.3023, 0.6709, 0.7067], ["O", 0.8342, 0.1609, 0.9679], ["Si", 0.4889, 0.8757, 0.7637], ["O", 0.4997, 0.5008, 0.9622], ["O", 0.6613, 0.7976, 0.8819], ["O", 0.1192, 0.2373, 0.8198], ["O", 0.9064, 0.3545, 0.6691], ["O", 0.0757, 0.1681, 0.9233], ["B", 0.2915, 0.1256, 0.8368], ["B", 0.5541, 0.331, 0.6996], ["Si", 0.0999, 0.1892, 0.854], ["O", 0.4273, 0.3336, 0.6963], ["O", 0.4744, 0.4969, 0.6255], ["O", 0.5348, 0.1349, 0.8007], ["O", 0.826, 0.9408, 0.7211], ["B", 0.4607, 0.4986, 0.9335], ["B", 0.1981, 0.7193, 0.7736], ["O", 0.8798, 0.5154, 0.7575], ["Si", 0.408, 0.0963, 0.9444], ["O", 0.3216, 0.839, 0.7646], ["O", 0.3404, 0.6684, 0.9644]]}, "structure_after_r2scan": {"lattice_angstrom": [[9.228, 5.328, 0.0], [-9.228, 5.328, 0.0], [0.0, 0.0, 46.32]], "sites_fractional": [["Si", 0.9969, 0.4937, 0.5911], ["Si", 0.1665, 0.8281, 0.5907], ["Si", 0.0101, 0.0035, 0.5926], ["Si", 0.1671, 0.3335, 0.5892], ["Si", 0.3317, 0.6607, 0.5921], ["Si", 0.3317, 0.1703, 0.5888], ["Si", 0.4983, 0.4998, 0.5897], ["Si", 0.6666, 0.835, 0.5936], ["Si", 0.4913, 0.9989, 0.5938], ["Si", 0.6651, 0.332, 0.5918], ["Si", 0.8336, 0.666, 0.5911], ["Si", 0.8367, 0.1707, 0.5924], ["C", 0.1653, 0.6613, 0.5783], ["C", 0.3304, 0.9999, 0.5775], ["C", 0.1654, 0.1678, 0.5761], ["C", 0.3335, 0.4998, 0.5761], ["C", 0.4981, 0.8335, 0.5801], ["C", 0.5017, 0.3345, 0.5775], ["C", 0.6669, 0.6686, 0.5787], ["C", 0.8369, 0.001, 0.5809], ["C", 0.6641, 0.1633, 0.5797], ["C", 0.8322, 0.4985, 0.5781], ["C", 0.0007, 0.8325, 0.5785], ["C", 0.9999, 0.3317, 0.5767], ["Si", 0.1664, 0.6651, 0.5374], ["Si", 0.333, 0.9998, 0.5371], ["Si", 0.1657, 0.1665, 0.5364], ["Si", 0.3332, 0.5002, 0.5364], ["Si", 0.4995, 0.8334, 0.5383], ["Si", 0.5006, 0.3336, 0.5369], ["Si", 0.6666, 0.6674, 0.5376], ["Si", 0.8343, 0.0003, 0.5384], ["Si", 0.6658, 0.1654, 0.5381], ["Si", 0.833, 0.4995, 0.5374], ["Si", 0.0003, 0.8335, 0.5375], ["Si", 0.9999, 0.3329, 0.5368], ["C", 0.1667, 0.5, 0.5238], ["C", 0.3333, 0.8333, 0.5238], ["C", 0.1667, 1.0, 0.5238], ["C", 0.3333, 0.3333, 0.5238], ["C", 0.5, 0.6667, 0.5238], ["C", 0.5, 0.1667, 0.5238], ["C", 0.6667, 0.5, 0.5238], ["C", 0.8333, 0.8333, 0.5238], ["C", 0.6667, 1.0, 0.5238], ["C", 0.8333, 0.3333, 0.5238], ["C", 0.0, 0.6667, 0.5238], ["C", 0.0, 0.1667, 0.5238], ["Si", 0.1667, 0.5, 0.4829], ["Si", 0.3333, 0.8333, 0.4829], ["Si", 0.1667, 1.0, 0.4829], ["Si", 0.3333, 0.3333, 0.4829], ["Si", 0.5, 0.6667, 0.4829], ["Si", 0.5, 0.1667, 0.4829], ["Si", 0.6667, 0.5, 0.4829], ["Si", 0.8333, 0.8333, 0.4829], ["Si", 0.6667, 1.0, 0.4829], ["Si", 0.8333, 0.3333, 0.4829], ["Si", 0.0, 0.6667, 0.4829], ["Si", 0.0, 0.1667, 0.4829], ["C", 0.1667, 0.6667, 0.4693], ["C", 0.3333, 0.0, 0.4693], ["C", 0.1667, 0.1667, 0.4693], ["C", 0.3333, 0.5, 0.4693], ["C", 0.5, 0.8333, 0.4693], ["C", 0.5, 0.3333, 0.4693], ["C", 0.6667, 0.6667, 0.4693], ["C", 0.8333, 0.0, 0.4693], ["C", 0.6667, 0.1667, 0.4693], ["C", 0.8333, 0.5, 0.4693], ["C", 0.0, 0.8333, 0.4693], ["C", 0.0, 0.3333, 0.4693], ["Si", 0.1667, 0.6667, 0.4285], ["Si", 0.3333, 0.0, 0.4285], ["Si", 0.1667, 0.1667, 0.4285], ["Si", 0.3333, 0.5, 0.4285], ["Si", 0.5, 0.8333, 0.4285], ["Si", 0.5, 0.3333, 0.4285], ["Si", 0.6667, 0.6667, 0.4285], ["Si", 0.8333, 0.0, 0.4285], ["Si", 0.6667, 0.1667, 0.4285], ["Si", 0.8333, 0.5, 0.4285], ["Si", 0.0, 0.8333, 0.4285], ["Si", 0.0, 0.3333, 0.4285], ["C", 1.0, 0.5, 0.4151], ["C", 0.1667, 0.8333, 0.4151], ["C", 0.0, 0.0, 0.4151], ["C", 0.1667, 0.3333, 0.4151], ["C", 0.3333, 0.6667, 0.4151], ["C", 0.3333, 0.1667, 0.4151], ["C", 0.5, 0.5, 0.4151], ["C", 0.6667, 0.8333, 0.4151], ["C", 0.5, 1.0, 0.4151], ["C", 0.6667, 0.3333, 0.4151], ["C", 0.8333, 0.6667, 0.4151], ["C", 0.8333, 0.1667, 0.4151], ["Si", 1.0, 0.5, 0.3742], ["Si", 0.1667, 0.8333, 0.3742], ["Si", 0.0, 0.0, 0.3742], ["Si", 0.1667, 0.3333, 0.3742], ["Si", 0.3333, 0.6667, 0.3742], ["Si", 0.3333, 0.1667, 0.3742], ["Si", 0.5, 0.5, 0.3742], ["Si", 0.6667, 0.8333, 0.3742], ["Si", 0.5, 1.0, 0.3742], ["Si", 0.6667, 0.3333, 0.3742], ["Si", 0.8333, 0.6667, 0.3742], ["Si", 0.8333, 0.1667, 0.3742], ["C", 0.1667, 0.6667, 0.3606], ["C", 0.3333, 0.0, 0.3606], ["C", 0.1667, 0.1667, 0.3606], ["C", 0.3333, 0.5, 0.3606], ["C", 0.5, 0.8333, 0.3606], ["C", 0.5, 0.3333, 0.3606], ["C", 0.6667, 0.6667, 0.3606], ["C", 0.8333, 0.0, 0.3606], ["C", 0.6667, 0.1667, 0.3606], ["C", 0.8333, 0.5, 0.3606], ["C", 0.0, 0.8333, 0.3606], ["C", 0.0, 0.3333, 0.3606], ["H", 0.1667, 0.6667, 0.3375], ["H", 0.3333, 0.0, 0.3375], ["H", 0.1667, 0.1667, 0.3375], ["H", 0.3333, 0.5, 0.3375], ["H", 0.5, 0.8333, 0.3375], ["H", 0.5, 0.3333, 0.3375], ["H", 0.6667, 0.6667, 0.3375], ["H", 0.8333, 0.0, 0.3375], ["H", 0.6667, 0.1667, 0.3375], ["H", 0.8333, 0.5, 0.3375], ["H", 0.0, 0.8333, 0.3375], ["H", 0.0, 0.3333, 0.3375], ["Si", 0.0003, 0.4956, 0.9987], ["Si", 0.166, 0.8323, 0.0018], ["Si", 0.0026, 0.0024, 0.0014], ["Si", 0.1624, 0.3255, 0.0018], ["Si", 0.3332, 0.6666, 0.9994], ["Si", 0.3341, 0.1663, 0.0016], ["Si", 0.4997, 0.5001, 0.9979], ["Si", 0.666, 0.8382, 0.9989], ["Si", 0.4961, 0.0039, 0.0003], ["Si", 0.6692, 0.3367, 0.0006], ["Si", 0.8363, 0.6711, 0.9984], ["Si", 0.8322, 0.1646, 0.0026], ["C", 0.1655, 0.6636, 0.0131], ["C", 0.3316, 0.9996, 0.015], ["C", 0.169, 0.1654, 0.0154], ["C", 0.3321, 0.4982, 0.0121], ["C", 0.4988, 0.836, 0.0127], ["C", 0.5015, 0.336, 0.0132], ["C", 0.6663, 0.6686, 0.0114], ["C", 0.8334, 0.9983, 0.0144], ["C", 0.6655, 0.1678, 0.0138], ["C", 0.8367, 0.5037, 0.0124], ["C", 0.9996, 0.8341, 0.0137], ["C", 0.9993, 0.3326, 0.0144], ["Si", 0.1662, 0.6654, 0.0541], ["Si", 0.3331, 0.9998, 0.055], ["Si", 0.1672, 0.1661, 0.0552], ["Si", 0.3333, 0.4996, 0.0538], ["Si", 0.4997, 0.834, 0.0539], ["Si", 0.5004, 0.3343, 0.0541], ["Si", 0.6666, 0.667, 0.0533], ["Si", 0.8331, 0.9989, 0.0547], ["Si", 0.666, 0.1667, 0.0545], ["Si", 0.8345, 0.5012, 0.0538], ["Si", 0.9994, 0.8333, 0.0544], ["Si", 1.0, 0.3338, 0.0547], ["C", 0.1667, 0.5, 0.0678], ["C", 0.3333, 0.8333, 0.0678], ["C", 0.1667, 1.0, 0.0678], ["C", 0.3333, 0.3333, 0.0678], ["C", 0.5, 0.6667, 0.0678], ["C", 0.5, 0.1667, 0.0678], ["C", 0.6667, 0.5, 0.0678], ["C", 0.8333, 0.8333, 0.0678], ["C", 0.6667, 1.0, 0.0678], ["C", 0.8333, 0.3333, 0.0678], ["C", 0.0, 0.6667, 0.0678], ["C", 0.0, 0.1667, 0.0678], ["Si", 0.1667, 0.5, 0.1087], ["Si", 0.3333, 0.8333, 0.1087], ["Si", 0.1667, 1.0, 0.1087], ["Si", 0.3333, 0.3333, 0.1087], ["Si", 0.5, 0.6667, 0.1087], ["Si", 0.5, 0.1667, 0.1087], ["Si", 0.6667, 0.5, 0.1087], ["Si", 0.8333, 0.8333, 0.1087], ["Si", 0.6667, 1.0, 0.1087], ["Si", 0.8333, 0.3333, 0.1087], ["Si", 0.0, 0.6667, 0.1087], ["Si", 0.0, 0.1667, 0.1087], ["C", 0.1667, 0.6667, 0.1223], ["C", 0.3333, 0.0, 0.1223], ["C", 0.1667, 0.1667, 0.1223], ["C", 0.3333, 0.5, 0.1223], ["C", 0.5, 0.8333, 0.1223], ["C", 0.5, 0.3333, 0.1223], ["C", 0.6667, 0.6667, 0.1223], ["C", 0.8333, 0.0, 0.1223], ["C", 0.6667, 0.1667, 0.1223], ["C", 0.8333, 0.5, 0.1223], ["C", 0.0, 0.8333, 0.1223], ["C", 0.0, 0.3333, 0.1223], ["Si", 0.1667, 0.6667, 0.1631], ["Si", 0.3333, 0.0, 0.1631], ["Si", 0.1667, 0.1667, 0.1631], ["Si", 0.3333, 0.5, 0.1631], ["Si", 0.5, 0.8333, 0.1631], ["Si", 0.5, 0.3333, 0.1631], ["Si", 0.6667, 0.6667, 0.1631], ["Si", 0.8333, 0.0, 0.1631], ["Si", 0.6667, 0.1667, 0.1631], ["Si", 0.8333, 0.5, 0.1631], ["Si", 0.0, 0.8333, 0.1631], ["Si", 0.0, 0.3333, 0.1631], ["C", 1.0, 0.5, 0.1765], ["C", 0.1667, 0.8333, 0.1765], ["C", 0.0, 0.0, 0.1765], ["C", 0.1667, 0.3333, 0.1765], ["C", 0.3333, 0.6667, 0.1765], ["C", 0.3333, 0.1667, 0.1765], ["C", 0.5, 0.5, 0.1765], ["C", 0.6667, 0.8333, 0.1765], ["C", 0.5, 1.0, 0.1765], ["C", 0.6667, 0.3333, 0.1765], ["C", 0.8333, 0.6667, 0.1765], ["C", 0.8333, 0.1667, 0.1765], ["Si", 1.0, 0.5, 0.2174], ["Si", 0.1667, 0.8333, 0.2174], ["Si", 0.0, 0.0, 0.2174], ["Si", 0.1667, 0.3333, 0.2174], ["Si", 0.3333, 0.6667, 0.2174], ["Si", 0.3333, 0.1667, 0.2174], ["Si", 0.5, 0.5, 0.2174], ["Si", 0.6667, 0.8333, 0.2174], ["Si", 0.5, 1.0, 0.2174], ["Si", 0.6667, 0.3333, 0.2174], ["Si", 0.8333, 0.6667, 0.2174], ["Si", 0.8333, 0.1667, 0.2174], ["C", 0.1667, 0.6667, 0.231], ["C", 0.3333, 0.0, 0.231], ["C", 0.1667, 0.1667, 0.231], ["C", 0.3333, 0.5, 0.231], ["C", 0.5, 0.8333, 0.231], ["C", 0.5, 0.3333, 0.231], ["C", 0.6667, 0.6667, 0.231], ["C", 0.8333, 0.0, 0.231], ["C", 0.6667, 0.1667, 0.231], ["C", 0.8333, 0.5, 0.231], ["C", 0.0, 0.8333, 0.231], ["C", 0.0, 0.3333, 0.231], ["H", 0.1667, 0.6667, 0.2541], ["H", 0.3333, 0.0, 0.2541], ["H", 0.1667, 0.1667, 0.2541], ["H", 0.3333, 0.5, 0.2541], ["H", 0.5, 0.8333, 0.2541], ["H", 0.5, 0.3333, 0.2541], ["H", 0.6667, 0.6667, 0.2541], ["H", 0.8333, 0.0, 0.2541], ["H", 0.6667, 0.1667, 0.2541], ["H", 0.8333, 0.5, 0.2541], ["H", 0.0, 0.8333, 0.2541], ["H", 0.0, 0.3333, 0.2541], ["B", 0.9163, 0.2785, 0.6949], ["O", 0.9823, 0.1985, 0.6963], ["Si", 0.1714, 0.8201, 0.9328], ["O", 0.6869, 0.499, 0.6621], ["Si", 0.4984, 0.7212, 0.7058], ["O", 0.9002, 0.7946, 0.7455], ["O", 0.2539, 0.1381, 0.8612], ["O", 0.7245, 0.9673, 0.8474], ["O", 0.259, 0.2425, 0.774], ["O", 0.2866, 0.9847, 0.9226], ["O", 0.872, 0.2896, 0.9275], ["O", 0.0581, 0.0201, 0.6274], ["B", 0.9017, 0.2687, 0.8115], ["O", 0.3339, 0.3839, 0.9249], ["O", 0.0782, 0.307, 0.7643], ["B", 0.0767, 0.1537, 0.9527], ["B", 0.2507, 0.7212, 0.692], ["B", 0.8323, 0.7517, 0.7716], ["O", 0.2066, 0.5561, 0.7728], ["B", 0.8819, 0.7293, 0.9351], ["O", 0.3289, 0.6299, 0.6275], ["O", 0.5981, 0.0247, 0.7654], ["O", 0.0078, 0.7513, 0.9219], ["O", 0.7065, 0.343, 0.8294], ["O", 0.8632, 0.5544, 0.7085], ["B", 0.6701, 0.703, 0.9035], ["O", 0.9828, 0.4655, 0.626], ["B", 0.3589, 0.7334, 0.9384], ["O", 0.7486, 0.8046, 0.7816], ["O", 0.7972, 0.7591, 0.9181], ["O", 0.1105, 0.1503, 0.7335], ["O", 0.588, 0.2613, 0.6759], ["B", 0.7593, 0.4554, 0.892], ["B", 0.6633, 0.8016, 0.6567], ["O", 0.5365, 0.2243, 0.9251], ["O", 0.0152, 0.4033, 0.8044], ["B", 0.9944, 0.6704, 0.702], ["O", 0.7384, 0.7352, 0.6648], ["O", 0.6782, 0.3437, 0.9657], ["O", 0.5565, 0.8097, 0.7352], ["B", 0.4272, 0.4526, 0.6929], ["O", 0.511, 0.5753, 0.7083], ["O", 0.2423, 0.7234, 0.924], ["O", 0.3179, 0.1796, 0.6237], ["B", 0.5889, 0.2037, 0.8303], ["O", 0.6498, 0.7343, 0.8294], ["O", 0.2353, 0.0184, 0.6606], ["B", 0.0011, 0.106, 0.7135], ["O", 0.3721, 0.2191, 0.8153], ["O", 0.7092, 0.0325, 0.9262], ["O", 0.5801, 0.8168, 0.6773], ["B", 0.9992, 0.4047, 0.9386], ["O", 0.1368, 0.2841, 0.9675], ["B", 0.8613, 0.0798, 0.8482], ["O", 0.4826, 0.0195, 0.9648], ["O", 0.6629, 0.8556, 0.9639], ["B", 0.9217, 0.3356, 0.6409], ["O", 0.1837, 0.3481, 0.6247], ["B", 0.1972, 0.0754, 0.6381], ["Si", 0.177, 0.3325, 0.9114], ["B", 0.94, 0.8537, 0.7189], ["O", 0.0025, 0.4792, 0.9632], ["O", 0.8049, 0.1896, 0.7904], ["O", 0.1787, 0.8171, 0.6255], ["O", 0.4876, 0.1682, 0.852], ["B", 0.9315, 0.5989, 0.7732], ["O", 0.5466, 0.5856, 0.9131], ["O", 0.8125, 0.3782, 0.8774], ["B", 0.8028, 0.1568, 0.94], ["O", 0.6585, 0.3233, 0.6268], ["O", 0.6242, 0.3345, 0.7256], ["O", 0.4558, 0.9937, 0.6288], ["O", 0.8525, 0.2977, 0.7187], ["B", 0.6413, 0.7716, 0.8015], ["O", 0.6639, 0.8433, 0.6287], ["B", 0.1499, 0.2368, 0.7572], ["O", 0.1206, 0.4395, 0.923], ["Si", 0.3052, 0.9226, 0.6482], ["O", 0.8501, 0.686, 0.9634], ["O", 0.5234, 0.7797, 0.7928], ["O", 0.1735, 0.3244, 0.8766], ["Si", 0.3294, 0.483, 0.6387], ["O", 0.8577, 0.2023, 0.6273], ["O", 0.339, 0.1619, 0.9663], ["B", 0.6446, 0.3601, 0.6541], ["O", 0.7181, 0.5122, 0.8688], ["B", 0.6591, 0.1078, 0.7891], ["O", 0.3337, 0.4554, 0.6723], ["O", 0.9736, 0.0621, 0.8578], ["B", 0.6226, 0.9018, 0.9398], ["O", 0.8973, 0.2155, 0.8384], ["O", 0.1055, 0.6463, 0.6966], ["O", 0.0785, 0.6872, 0.7729], ["B", 0.0985, 0.4217, 0.7808], ["O", 0.1694, 0.8327, 0.9673], ["O", 0.4925, 0.8158, 0.9264], ["B", 0.7487, 0.4135, 0.8548], ["O", 0.3223, 0.8415, 0.6754], ["O", 0.7381, 0.4606, 0.9205], ["B", 0.6524, 0.3415, 0.9372], ["B", 0.6796, 0.8224, 0.8528], ["O", 0.8363, 0.6668, 0.6261], ["O", 0.85, 0.6511, 0.7863], ["B", 0.2658, 0.2381, 0.8031], ["B", 0.7545, 0.6333, 0.6503], ["O", 0.0091, 0.8048, 0.701], ["Si", 0.8001, 0.4101, 0.728], ["O", 0.0163, 0.0212, 0.9659], ["O", 0.327, 0.6668, 0.7047], ["O", 0.8314, 0.1516, 0.9682], ["Si", 0.4982, 0.8512, 0.7637], ["O", 0.5053, 0.5011, 0.9625], ["O", 0.6636, 0.7737, 0.8799], ["O", 0.167, 0.2476, 0.8208], ["O", 0.9179, 0.3465, 0.6699], ["O", 0.0746, 0.1656, 0.9235], ["B", 0.3685, 0.1733, 0.8434], ["B", 0.5484, 0.3091, 0.7005], ["Si", 0.1396, 0.194, 0.8545], ["O", 0.4314, 0.3291, 0.6976], ["O", 0.4784, 0.4974, 0.625], ["O", 0.5692, 0.1036, 0.8106], ["O", 0.9178, 0.9617, 0.7088], ["B", 0.4638, 0.4933, 0.934], ["B", 0.2032, 0.6814, 0.7697], ["O", 0.8612, 0.4655, 0.7603], ["Si", 0.4104, 0.0955, 0.9443], ["O", 0.3282, 0.8052, 0.7627], ["O", 0.3402, 0.6651, 0.9643]]}, "definitions": "The barrier for holes is the channel's valence edge less the insulator's, and that for electrons is the insulator's conduction edge less the channel's. By our own rule, the glass's valence edge passes over one filled level for every 20 anions, which in oxides usually puts it 0.2 to 0.7 eV under the highest, and with nitrogen can put it further. Its conduction edge passes over up to as many empty levels that are spread over fewer than ten atoms.", "run_times": ["r²SCAN and HSE06 on the channel's crystal (8 atoms): 8 s on 16 vCPUs (Intel Xeon).", "melt, quench and vibrations of the glass with PET-MAD, 6 runs (130 atoms): 3,027 to 3,882 s each on 4 vCPUs (AMD EPYC).", "r²SCAN relaxation of the glass in the DFT code, 6 runs (130 atoms): 197 to 810 s each on 16 vCPUs (AMD EPYC, Intel Xeon).", "levels of the glass in the DFT code, once with HSE06 and twice with dielectric-dependent PBE0, 6 runs (130 atoms): 247 to 446 s each on 16 vCPUs (AMD EPYC).", "melt and quench of the insulator on the channel with PET-MAD, 10 runs (297 atoms): 1,254 to 2,133 s each on 16 vCPUs (AMD EPYC, Intel Xeon).", "r²SCAN relaxation of the stack in the DFT code, 10 runs (393 atoms): 290 to 465 s each on 16 vCPUs (Intel Xeon)."]}